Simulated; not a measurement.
{"material": "ZrO2 with uncompensated vacancies on 1.56% of the O sites, as a (001) film at +2% biaxial strain", "wanted": "its permittivity, stiffness and piezoelectric constants", "series": ["ZrO2 with n uncompensated anion vacancies, in a cell of 32 formula units, as a (001) film at +2% strain: the number n changes", "Fluorite oxides with 1 uncompensated anion vacancy, in a cell of 32 formula units, as a (001) film at +2% strain: the host changes", "ZrO2 with 1 uncompensated anion vacancy, in a cell of 32 formula units, as a (001) film: the strain changes"], "method": "Plane-wave PAW DFT in our DFT code, at 0 K, in a neutral periodic cell of 32 formula units, Zr32O63, with a smooth cutoff centred at 570 eV (510 in HSE06). Structures were searched with the learned potential PET-MAD, and relaxed on the forces of r²SCAN+rVV10. Vacancies and guest anions are on the lowest sites that a search of each stress-free phase found. The search for the tetragonal phase leans against forms in which Hf and Zr lose their eighth bond, so such a form can lie lower. The film is a bulk cell with no surfaces, whose plane is held at this strain from the same composition's stress-free polar phase (positive is tensile). It can stretch and shear out of that plane. The other phases are clamped to that plane, each in the lowest of the orientations that fit it best. One that wasn't found may last in an orientation that fits less well. Values in r²SCAN, PBEsol and LDA are each relaxed again in that functional, on its own lattice. Gaps are between the last filled and the first empty level on four k-points that include Γ, after a search for lower electronic states, and HSE06's are on the r²SCAN+rVV10 structures. Optical permittivities and Born charges are by perturbation theory, on k-points that our DFT code refines. The ions' harmonic response, the stiffness and the Berry phases are by finite differences on the k-point (¼, ¼, ¼).", "definitions": "Permittivities are relative and at fixed strain, stiffnesses are at fixed field, and piezoelectric constants are the proper ones. All are those of one domain, with no part from moving walls, hopping defects or a change of phase. Axes 1, 2 and 3 are x, y and z, which lie along or near each cell's a, b and c. In the polar phase a is the long axis, and c points along the polarisation as counted from the fluorite structure. The tetragonal phase has a cell like the fluorite's, and its fourfold axis is that of its largest shift, which is usually a. d33f is along the normal of the film, with the plane across it clamped. A mean is a third of the trace. Stiffnesses are the slopes of the stress in the strained state, and C13 is that of σ3. The effective polar frequency is that at which one vibration with all the Born charges' strength would give the ions' part of the permittivity. The shifts are means along axis 3, for a field or a strain along it, and linearity is tested only there. Coordinations are Hoppe's effective ones.", "known_errors": ["Mean errors of r²SCAN+rVV10 against measurements at room temperature, with marks that were set beforehand: monoclinic and polar fluorites' static permittivity, 17% on 4 values (mark 25%); bulk yttria-stabilised zirconia's static permittivity, 21% on 4 values (mark 20%) and 44% on 1 change with doping, which misses; doped tetragonal and cubic films' static permittivity, 41% on 6 values (mark 25%), which misses; yttria-stabilised zirconia's optical permittivity, 9% on 1 value (mark 10%).", "For HfO2 and its alloys alone, the sizes were off by these amounts: static permittivity −31 to +145% (8 values).", "For ZrO2 and its alloys alone, the sizes were off by these amounts: static permittivity −11 to +27% (6 values); optical permittivity +9% (1 value).", "Laboratories differ by up to about half on these permittivities. Stiffnesses, piezoelectric constants, strained films and uncompensated vacancies weren't checked against measurements.", "Against denser k-meshes, in one or two doped cells, the semilocal permittivities, stiffnesses and e33 moved by 0.2% at most, and the shears' e by under 2%, but the one k-point splits tetragonal HfO2's two equal principal values by up to 6%.", "In 16 polar cells VASP, along our DFT code's patterns of shifts, differed on average by 2.9% in the ions' part of ε33, 3.7% in e33 and 0.6% in C33.", "In 3 doped hafnias, the standard deviation between two or three quasi-random arrangements was 0 to 2% in the monoclinic phase's mean static permittivity, 1 to 5% in the polar one's, 18 to 39% in the tetragonal one's and 7 to 43% in e33.", "In 5 doped zirconias, the standard deviation between two or three quasi-random arrangements was 0 to 1% in the monoclinic phase's mean static permittivity, 1 to 10% in the polar one's, 2 to 7% in the tetragonal one's and 3 to 32% in e33."], "doubts": ["Some of these results are doubtful; see the notes after them."], "phases": {"polar orthorhombic (Pca2₁)": {"mean_static_permittivity": {"r²SCAN+rVV10": 27.4, "r²SCAN": 28.4, "PBEsol": 28.9, "LDA": 26.6}, "static_permittivity_normal_to_the_film": {"r²SCAN+rVV10": 28.6, "r²SCAN": 29.8, "PBEsol": 29.4, "LDA": 26.9}, "static_permittivity_11_22_33": {"r²SCAN+rVV10": [22.8, 30.8, 28.6], "r²SCAN": [23.0, 32.5, 29.8], "PBEsol": [24.3, 32.9, 29.4], "LDA": [23.0, 29.8, 26.9]}, "mean_optical_permittivity": {"r²SCAN+rVV10": 5.28, "r²SCAN": 5.25, "PBEsol": 5.8, "LDA": 5.8}, "e33_C_per_m2": {"r²SCAN+rVV10": -2.46, "r²SCAN": -2.3, "PBEsol": -2.35, "LDA": -2.54}, "e31_C_per_m2": {"r²SCAN+rVV10": -2.82, "r²SCAN": -3.22, "PBEsol": -2.65, "LDA": -2.05}, "e32_C_per_m2": {"r²SCAN+rVV10": -2.17, "r²SCAN": -2.22, "PBEsol": -2.07, "LDA": -1.9}, "e15_C_per_m2": {"r²SCAN+rVV10": -0.51, "r²SCAN": -0.58, "PBEsol": -0.52, "LDA": -0.41}, "e24_C_per_m2": {"r²SCAN+rVV10": 0.57, "r²SCAN": 0.56, "PBEsol": 0.62, "LDA": 0.62}, "d33f_pm_per_V": {"r²SCAN+rVV10": -7.63, "r²SCAN": -6.99, "PBEsol": -7.56, "LDA": -8.12}, "C11_C22_C33_GPa": {"r²SCAN+rVV10": [265, 355, 323], "r²SCAN": [228, 351, 331], "PBEsol": [264, 343, 312], "LDA": [319, 363, 313]}, "C23_C13_C12_GPa": {"r²SCAN+rVV10": [103, 71, 81], "r²SCAN": [103, 60, 65], "PBEsol": [102, 76, 85], "LDA": [109, 95, 111]}, "C44_C55_C66_GPa": {"r²SCAN+rVV10": [82, 73, 104], "r²SCAN": [80, 63, 96], "PBEsol": [77, 69, 100], "LDA": [83, 83, 112]}, "gap_eV": {"r²SCAN+rVV10": 1.6, "r²SCAN": 1.58, "PBEsol": 1.27, "LDA": 1.24, "HSE06": 2.22}, "lattice_constants_A": {"r²SCAN+rVV10": [5.375, 5.163, 5.014], "r²SCAN": [5.39, 5.174, 5.033], "PBEsol": [5.36, 5.152, 4.999], "LDA": [5.317, 5.117, 4.951]}, "what_explains_them_in_r²SCAN+rVV10": {"angles_deg": [89.9, 90.1, 90.0], "volume_per_cation_site_A3": 34.79, "density_g_per_cm3": 5.858, "by_element": {"Zr": {"coordination": 6.5, "bond_A": 2.157, "bader_charge_e": 2.65, "mean_born_charge_e": 5.33, "shift_against_O_pm_per_MV_per_cm": 0.98, "shift_against_O_pm_per_percent_of_strain": -1.65}, "O": {"coordination": 3.3, "bond_A": 2.157, "bader_charge_e": -1.35, "mean_born_charge_e": -2.71}}, "mean_stress_in_the_plane_GPa": 8.0, "anions'_mean_polar_shift_A": 0.275, "vacancies'_and_guest_anions'_sites": [{"what": "anion vacancy", "bonded_sites": ["Zr", "Zr", "Zr", "Zr"]}], "effective_polar_frequency_per_cm": 289, "ions'_part_of_the_permittivity_33": {"linear": 23.4, "between fields of ±1 MV/cm": 23.5}, "with_the_ions_clamped": {"e33_C_per_m2": 0.62, "C33_GPa": 397}, "ions'_part_of_e33_C_per_m2": {"linear": -3.08, "between strains of ±0.5%": -3.09}}}, "tetragonal (P4₂/nmc)": {"orientation": "It has its fourfold axis in the film's plane.", "mean_static_permittivity": {"r²SCAN+rVV10": 18.6, "r²SCAN": 18.8, "LDA": 18.2}, "static_permittivity_normal_to_the_film": {"r²SCAN+rVV10": 20.4, "r²SCAN": 20.8, "LDA": 19.9}, "static_permittivity's_principal_values": {"r²SCAN+rVV10": [14.6, 20.1, 21.0], "r²SCAN": [14.7, 20.4, 21.4], "LDA": [14.8, 19.6, 20.3]}, "mean_optical_permittivity": {"r²SCAN+rVV10": 4.99, "r²SCAN": 4.97, "LDA": 5.43}, "gap_eV": {"r²SCAN+rVV10": 1.78, "r²SCAN": 1.78, "LDA": 1.41, "HSE06": 2.43}, "lattice_constants_A": {"r²SCAN+rVV10": [5.375, 5.163, 5.136], "r²SCAN": [5.39, 5.174, 5.153], "LDA": [5.317, 5.117, 5.09]}, "share_of_Hf_and_Zr_with_eight_bonds_of_those_that_vacancies_allow": {"r²SCAN+rVV10": 0.0, "r²SCAN": 0.0, "LDA": 0.0}, "no_value": {"PBEsol": "It distorted past our own limits for counting it as that phase. It ended 0.42 Å rms from the pure tetragonal phase, with 14 atoms over 0.7 Å from its sites, and 29% of the way to the antipolar phase."}, "what_explains_them_in_r²SCAN+rVV10": {"angles_deg": [89.9, 98.8, 90.0], "volume_per_cation_site_A3": 35.22, "density_g_per_cm3": 5.786, "by_element": {"Zr": {"coordination": 6.4, "bond_A": 2.133, "bader_charge_e": 2.64, "mean_born_charge_e": 5.16, "shift_against_O_pm_per_MV_per_cm": 0.59}, "O": {"coordination": 3.3, "bond_A": 2.136, "bader_charge_e": -1.34, "mean_born_charge_e": -2.62}}, "mean_stress_in_the_plane_GPa": 0.5, "anions'_mean_tetragonal_shift_along_a_b_c_A": [0.4, 0.01, 0.01], "vacancies'_and_guest_anions'_sites": [{"what": "anion vacancy", "bonded_sites": ["Zr", "Zr", "Zr"]}], "effective_polar_frequency_per_cm": 356, "ions'_part_of_the_permittivity_33": {"linear": 15.3, "between fields of ±1 MV/cm": 15.3}}}, "monoclinic (P2₁/c)": {"orientation": "It has its long axis (when stress-free) in the film's plane and its twofold axis in the film's plane.", "mean_static_permittivity": {"r²SCAN+rVV10": 19.5, "r²SCAN": 19.9, "PBEsol": 20.4, "LDA": 19.3}, "static_permittivity_normal_to_the_film": {"r²SCAN+rVV10": 22.2, "r²SCAN": 22.7, "PBEsol": 23.4, "LDA": 22.1}, "static_permittivity's_principal_values": {"r²SCAN+rVV10": [16.4, 19.9, 22.3], "r²SCAN": [16.7, 20.3, 22.7], "PBEsol": [17.1, 20.7, 23.4], "LDA": [16.2, 19.6, 22.1]}, "mean_optical_permittivity": {"r²SCAN+rVV10": 5.04, "r²SCAN": 5.02, "PBEsol": 5.5, "LDA": 5.49}, "gap_eV": {"r²SCAN+rVV10": 1.6, "r²SCAN": 1.6, "PBEsol": 1.21, "LDA": 1.14, "HSE06": 2.24}, "lattice_constants_A": {"r²SCAN+rVV10": [5.375, 5.163, 5.155], "r²SCAN": [5.39, 5.174, 5.168], "PBEsol": [5.36, 5.152, 5.147], "LDA": [5.317, 5.117, 5.11]}, "what_explains_them_in_r²SCAN+rVV10": {"angles_deg": [90.0, 99.6, 90.0], "volume_per_cation_site_A3": 35.27, "density_g_per_cm3": 5.778, "by_element": {"Zr": {"coordination": 6.6, "bond_A": 2.138, "bader_charge_e": 2.64, "mean_born_charge_e": 5.26, "shift_against_O_pm_per_MV_per_cm": 0.65}, "O": {"coordination": 3.4, "bond_A": 2.141, "bader_charge_e": -1.34, "mean_born_charge_e": -2.67}}, "mean_stress_in_the_plane_GPa": 0.1, "vacancies'_and_guest_anions'_sites": [{"what": "anion vacancy", "bonded_sites": ["Zr", "Zr", "Zr", "Zr"]}], "effective_polar_frequency_per_cm": 354, "ions'_part_of_the_permittivity_33": {"linear": 17.1, "between fields of ±1 MV/cm": 17.1}}}}, "changes": {"from": "ZrO2 with uncompensated vacancies on 1.56% of the O sites, as a (001) film at 0% biaxial strain", "the polar phase's static permittivity normal to the film": {"r²SCAN+rVV10": 1.8, "r²SCAN": 2.2, "PBEsol": 2.0, "LDA": 1.4, "methods_agree_on_the_sign": "yes"}, "the polar phase's e33, in C/m²": {"r²SCAN+rVV10": -0.61, "r²SCAN": -0.65, "PBEsol": -0.61, "LDA": -0.55, "methods_agree_on_the_sign": "yes"}, "the polar phase's d33 with its plane clamped, in pm/V": {"r²SCAN+rVV10": -2.42, "r²SCAN": -2.44, "PBEsol": -2.5, "LDA": -2.44, "methods_agree_on_the_sign": "yes"}, "the tetragonal phase's static permittivity normal to the film, with its fourfold axis in the film's plane": {"r²SCAN+rVV10": -49.0, "r²SCAN": -59.5, "LDA": -39.5, "methods_agree_on_the_sign": "yes"}}, "r²SCAN+rVV10_structure_of_the_polar_phase": {"cell_A": [[10.751, 0.0, 0.0], [0.0, 10.325, 0.0], [-0.022, 0.017, 10.028]], "fractional_positions": {"Zr": "0.9840 0.9933 0.9983; 0.9836 0.9920 0.5025; 0.0185 0.7536 0.7472; 0.0155 0.7574 0.2492; 0.9847 0.4922 0.0009; 0.9848 0.4909 0.4987; 0.0147 0.2567 0.7503; 0.0147 0.2564 0.2492; 0.7623 0.9926 0.7538; 0.7645 0.9939 0.2503; 0.7360 0.7597 0.0009; 0.7344 0.7573 0.5009; 0.7649 0.4932 0.7500; 0.7651 0.4930 0.2497; 0.7346 0.2587 0.0007; 0.7351 0.2568 0.5007; 0.4845 0.9930 0.0002; 0.4860 0.9923 0.5003; 0.5161 0.7576 0.7499; 0.5152 0.7577 0.2494; 0.4851 0.4933 0.0002; 0.4854 0.4922 0.4995; 0.5156 0.2582 0.7505; 0.5142 0.2576 0.2499; 0.2654 0.9931 0.7488; 0.2647 0.9924 0.2501; 0.2343 0.7575 0.0002; 0.2359 0.7576 0.4989; 0.2659 0.4916 0.7491; 0.2649 0.4929 0.2494; 0.2344 0.2580 0.0004; 0.2350 0.2572 0.4994", "O": "0.8867 0.8586 0.6334; 0.8622 0.8578 0.3745; 0.8868 0.8549 0.1152; 0.9320 0.5941 0.8238; 0.8181 0.5918 0.5709; 0.9332 0.5918 0.3205; 0.8170 0.5912 0.0712; 0.8621 0.3588 0.8749; 0.8886 0.3586 0.6251; 0.8614 0.3584 0.3749; 0.8877 0.3593 0.1253; 0.9315 0.0892 0.8200; 0.8181 0.0916 0.5690; 0.9336 0.0905 0.3209; 0.8175 0.0941 0.0738; 0.6138 0.8925 0.8747; 0.6373 0.8908 0.6242; 0.6119 0.8908 0.3747; 0.6378 0.8925 0.1252; 0.6863 0.6612 0.8190; 0.5677 0.6575 0.5717; 0.6825 0.6578 0.3217; 0.5667 0.6598 0.0694; 0.6122 0.3935 0.8750; 0.6385 0.3912 0.6250; 0.6112 0.3903 0.3749; 0.6375 0.3917 0.1252; 0.6826 0.1608 0.8223; 0.5675 0.1579 0.5723; 0.6823 0.1571 0.3217; 0.5668 0.1586 0.0714; 0.3607 0.8598 0.8748; 0.3888 0.8585 0.6247; 0.3621 0.8589 0.3745; 0.3878 0.8592 0.1246; 0.4342 0.5920 0.8207; 0.3176 0.5916 0.5705; 0.4330 0.5923 0.3209; 0.3177 0.5926 0.0713; 0.3620 0.3587 0.8746; 0.3886 0.3587 0.6243; 0.3613 0.3592 0.3746; 0.3877 0.3593 0.1248; 0.4330 0.0923 0.8213; 0.3177 0.0919 0.5717; 0.4327 0.0923 0.3220; 0.3173 0.0925 0.0718; 0.1061 0.8871 0.8753; 0.1392 0.8902 0.6247; 0.1114 0.8910 0.3752; 0.1379 0.8914 0.1251; 0.1849 0.6563 0.8213; 0.0681 0.6567 0.5687; 0.1828 0.6586 0.3202; 0.0684 0.6570 0.0723; 0.1114 0.3907 0.8744; 0.1384 0.3898 0.6247; 0.1115 0.3904 0.3744; 0.1381 0.3920 0.1248; 0.1818 0.1562 0.8224; 0.0679 0.1566 0.5720; 0.1829 0.1580 0.3209; 0.0664 0.1611 0.0699"}}, "notes_on_the_results": {"doubts": ["In every method the tetragonal cell has distorted with the cell's own period, and only 0% of the Hf and Zr that could have eight bonds keep them. That can halve its permittivity."]}, "run_times": ["one phase's search with PET-MAD, and its r²SCAN+rVV10 relaxations in our DFT code, 3 runs (96 atoms): 53 to 91 s each on 4 vCPUs (AMD EPYC).", "r²SCAN+rVV10 single points in our DFT code with a vacancy on each distinct site, and relaxations with steps from PET-MAD, 3 runs (95 atoms): 290 to 429 s each on 4 vCPUs (AMD EPYC).", "one phase's r²SCAN+rVV10 relaxations in our DFT code as a clamped film, with starts and steps from PET-MAD, 3 runs (95 atoms): 225 to 997 s each on 8 vCPUs (AMD EPYC, Intel Xeon).", "r²SCAN+rVV10 relaxations and responses to fields and strains, for 3 phases, in our DFT code (95 atoms): 3,740 s on 16 vCPUs (Intel Xeon).", "the phases relaxed again in r²SCAN, in our DFT code, with steps from PET-MAD (95 atoms): 779 s on 8 vCPUs (Intel Xeon).", "r²SCAN relaxations and responses to fields and strains, for 3 phases, in our DFT code (95 atoms): 93 s on one H100.", "the phases relaxed again in PBEsol, in our DFT code, with steps from PET-MAD (95 atoms): 732 s on 8 vCPUs (Intel Xeon).", "PBEsol relaxations and responses to fields and strains, for 2 phases, in our DFT code (95 atoms): 1,216 s on 16 vCPUs (AMD EPYC 9755).", "the phases relaxed again in LDA, in our DFT code, with steps from PET-MAD (95 atoms): 651 s on 8 vCPUs (Intel Xeon).", "LDA relaxations and responses to fields and strains, for 3 phases, in our DFT code (95 atoms): 1,239 s on 16 vCPUs (Intel Xeon).", "HSE06 single points in our DFT code, with a search for lower electronic states (95 atoms): 952 s on 16 vCPUs (AMD EPYC)."]}